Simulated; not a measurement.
{"formula": "MgAg4Al2", "space_group": "I4/mmm", "property": "optical response and colour of a metal", "method": {"name": "r²SCAN", "program": "dft", "known_error": "In our tests on 21 metals, its reflectance near 633 nm missed the measured one by 4 percentage points in the median, but by 19 to 28 in copper, TiN and AuAl₂, and in an earlier test by 38 in VN."}, "notes": ["The spectrum is that of independent particles, without local fields or spin–orbit coupling. The free electrons' damping isn't calculated, but taken as 0.1 eV. The transitions between bands are smeared by 0.1 eV, and their lifetimes, which would smooth peaks and dips, are left out.", "A reflectance is a flat surface's at normal incidence, and the colour is that of its mirror reflection in daylight. They and ε are means over polarisations. The film is free-standing and has that mean ε, and the sunlight is AM1.5G. The sphere is far smaller than the wavelength, and a value for a range is a mean over photon energy.", "r²SCAN puts the filled d bands of Ag too high, so any transitions from them begin too low, in a true metal by some tenths of an eV.", "The lowest plasmon is taken as the first energy at which ε₁ rises through zero with an ε₂ under 2, or under 5 if that zero is sharp. The strongest peak of energy loss can lie far higher. Over 8 eV ε₁ often grazes zero, so the plasmon can be many eV wide, and another zero could have counted. Its energy hasn't been tested against measurement."], "values": {"unscreened_plasma_energy_of_free_electrons_eV": 6.71, "least_unscreened_plasma_energy_over_polarisations_eV": 6.38, "polarisation_of_plasmon_and_onset": "along c", "lowest_plasmon_eV": 8.73, "interband_onset_eV": null, "reflectance_percent": {"450 nm": 66, "550 nm": 71, "633 nm": 69, "650 nm": 68}, "permittivity_at_633_nm": {"ε1": -11, "ε2": 25}, "interband_ε2": {"0.5 eV": 49, "0.75 eV": 33, "1 eV": 23, "1.25 eV": 18, "1.5 eV": 20, "2 eV": 24, "3 eV": 10, "5 eV": 3.0}, "plasmonic_quality_−ε1/ε2_at_633_nm": 0.44, "colour_CIELAB": {"L*": 87, "a*": -1, "b*": 3, "C*": 3}, "sunlight_absorbed_by_an_opaque_piece_percent": 28, "daylight_through_a_10_nm_film_percent": 20, "width_of_hyperbolic_range_eV": 0.0, "absorption_of_a_small_sphere_in_water_um2_per_um3": {"400 to 700 nm": 14, "700 to 1350 nm": 4.6}, "mean_interband_ε2_from_800_to_2500_nm": 27}, "structure": {"cell": {"a": 6.573, "c": 5.835}, "sites": [["Mg", "2a", 0, 0, 0], ["Ag", "8f", 0.25, 0.25, 0.25], ["Al", "4c", 0, 0.5, 0]], "relaxed_in": "r²SCAN", "starting_structure": "a calculated one from the Alexandria database"}, "ground_state": {"method": "r²SCAN", "program": "dft", "energy_above_hull_meV_per_atom": 95, "magnetic_order": "none"}, "notes_on_the_results": {"notes": ["The free electrons' plasma energy is 6.71 eV (6.4 across c and 7.3 along c). The plasmon is given for light polarised along c, where the crystal conducts best. With the transitions between bands, the lowest plasmon lies at 8.73 eV, where that polarisation's ε₁ rises through zero and ε₂, with the free electrons' part, is 1.8.", "Up to 8 eV, the mean ε₂ of the transitions between bands has a local peak of 25 at 1.8 eV. For light polarised along c, the ε₂ of the transitions between bands is already over 1 at 0.3 eV, the lowest energy that is looked at, so no onset is given. A clear window, in which it stays under 1 just above the plasmon, is looked for only where the plasmon lies under 5 eV.", "At 633 nm, by axis, ε is −7.5 + 30i across c and −18 + 13i along c. Depending on the polarisation, it reflects 65% across c and 77% along c, a contrast of 12 points.", "The absorption of a small sphere of it in water has no strong, clear peak between 0.5 and 5 eV, but rises to 170 μm² per μm³ by 5 eV. The sphere's plasmon needs ε₁ near −3.5 and a small ε₂.", "From 1.48 eV to 1.69 eV, ε₁ is negative for one polarisation and positive for another. But to count as hyperbolic it has to be larger in size than ε₂ in both, and no such range is 0.05 eV wide. Within that stretch it comes nearest at 1.56 eV, where ε is 2.1 + 24i across c and −27 + 20i along c."]}, "run_times": {"this_property": ["r²SCAN single point with independent-particle optics (7 atoms, 8×8×8 k-mesh, 85 bands, k·p interpolation between the k-points): 2.2 min on 4 vCPUs (Intel Xeon)."]}}